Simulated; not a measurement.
{"material": "amorphous B₀.₆La₀.₄O₀.₉₁N₀.₃₉ on monolayer WSe₂", "family": "amorphous insulators on monolayer channels", "design": {"channel": "WSe2", "host": "B", "guest": "La", "share": 0.4, "nitrogen": 0.3}, "what": "one periodic stack of amorphous B₀.₆La₀.₄O₀.₉₁N₀.₃₉ and monolayer WSe₂, with two interfaces", "formula": "La24W12B36H8N24O58Se24", "method": "A stack is periodic, with one perfect trigonal prismatic sheet of 12 formula units between the two faces of a film of the insulator. The film was melted and quenched alone by the learned potential PET-MAD, with every mass set to 25 u, and four hydrogens on each face, which extra anions balance (two H₂O in an oxide). Restraints kept it within 21 Å, the anions apart, and each hydrogen on an anion near its face. That potential, with D3's dispersion, laid the sheet on the film and set the stack's height. Then r²SCAN+rVV10 relaxed its atoms for up to about eight steps at Γ, and r²SCAN at one other k-point lined up the sheet and the film's middle by the potentials at their atoms. The insulator's edges are medians over 6 cells of the glass alone, which PET-MAD quenched and r²SCAN relaxed. They are from PBE0 with 1/ε∞ of exact exchange, in one snapshot of PET-MAD's zero-point and 300 K vibrations. The sheet is cut from the 2H crystal, as r²SCAN+rVV10 relaxes that. Its edges are the free sheet's in HSE06, each moved as spin–orbit coupling moves r²SCAN's. The code is our DFT code, but for the crystal, the spin–orbit shifts and the glass's ε∞, which are VASP's.", "check_against_measurements": {"summary": "This method failed its check, against 20 barriers for holes by photoemission on MoS₂ and WS₂ of one or more layers. A change of insulator was 1.31 eV off (root mean square), where 0.5 was allowed and predicting no change gives 1.28. The values were 1.0 eV off, and the worst, one each of TiO₂ and ZnO, 2.5 eV. Three changes of channel on silica were 0.95 eV off, against 0.57. Six conduction edges by internal photoemission were from 0.4 eV too low to 1.4 eV too high. These figures are from before hydrogen was tethered to the anions in the melt. The channel's gap, which the barrier for electrons subtracts, is unchecked, as are the density, the permittivity and the bonds.", "properties": {}}, "caveats": ["The barriers rest on the dipoles of the film's faces, which the potential and the assumed amount of hydrogen set, and the standard errors leave that out. The potential feels no long-range field, and nothing keeps a film unpolarised. So a stack's barriers are for the film's middle, between faces whose own can differ by 2 eV. An insulator that is grown on a sheet may meet it quite differently, and its screening of the sheet's gap isn't included.", "A stack has a gap if r²SCAN gives it over 0.3 eV at its one k-point. The others are averaged in, and the mean is unsound if they are the majority.", "By our own rule, a cell is partly crystallised if its cations' strongest Bragg peak is over half a perfect crystal's. Glassy ones have 0.15 to 0.4 of it, and some lie between.", "The hybrid's gaps of these glasses can miss those of real films by about 2 eV either way. Silica's is 9.9 eV against a measured 8.9 (Afanas'ev and Stesmans, 2000).", "The quick quench leaves defects in some films, such as molecules of water, or silicon with under four anions."], "this_stack": {"electron_barrier_ev": 2.121, "hole_barrier_ev": 1.133, "r2scan_gap_at_one_k_point_ev": 1.431}, "mean_of_all_stacks": {"electron_barrier_ev": 2.305, "hole_barrier_ev": 0.961, "percent_with_a_gap": 100.0}, "partly_crystallised": false, "strongest_bragg_peak_of_the_cations": 0.14, "closest_pair_across_without_hydrogen": {"atoms": "Se–B", "angstrom": 2.99}, "hydrogens_on_no_anion": 0, "oxygens_with_two_or_more_hydrogens": 1, "quench_ps": 15.6, "structure_from_learned_potential": {"lattice_angstrom": [[11.424, 0.0, 0.0], [-5.712, 9.894, 0.0], [0.0, 0.0, 26.521]], "sites_fractional": [["W", 0.1624, 0.6572, 0.0698], ["Se", 0.8288, 0.3245, 0.0071], ["Se", 0.8292, 0.3242, 0.1325], ["W", 0.3292, 0.9909, 0.0695], ["Se", 0.9958, 0.6577, 0.0071], ["Se", 0.9959, 0.6569, 0.1331], ["W", 0.1618, 0.1573, 0.0687], ["Se", 0.8301, 0.8252, 0.009], ["Se", 0.8283, 0.8236, 0.1326], ["W", 0.3282, 0.4916, 0.0675], ["Se", 0.9946, 0.1576, 0.0066], ["Se", 0.9972, 0.159, 0.1322], ["W", 0.496, 0.8249, 0.0689], ["Se", 0.1604, 0.4914, 0.0059], ["Se", 0.1642, 0.4905, 0.1321], ["W", 0.4976, 0.3249, 0.0685], ["Se", 0.1618, 0.9896, 0.0068], ["Se", 0.1633, 0.9922, 0.1322], ["W", 0.6622, 0.6557, 0.0692], ["Se", 0.3291, 0.3234, 0.0054], ["Se", 0.3309, 0.327, 0.1293], ["W", 0.829, 0.9926, 0.0702], ["Se", 0.4973, 0.659, 0.0056], ["Se", 0.4948, 0.6558, 0.1297], ["W", 0.6622, 0.1575, 0.0699], ["Se", 0.3285, 0.824, 0.0067], ["Se", 0.3298, 0.8242, 0.1321], ["W", 0.829, 0.4911, 0.0699], ["Se", 0.4962, 0.1566, 0.0065], ["Se", 0.4949, 0.1583, 0.1321], ["W", 0.9969, 0.824, 0.0704], ["Se", 0.6645, 0.4913, 0.0061], ["Se", 0.6617, 0.4901, 0.1323], ["W", 0.996, 0.3249, 0.0694], ["Se", 0.6633, 0.9921, 0.0068], ["Se", 0.661, 0.9901, 0.1327], ["B", 0.64, 0.8614, 0.6273], ["N", 0.6899, 0.1466, 0.2591], ["N", 0.0344, 0.2349, 0.4383], ["O", 0.8731, 0.1084, 0.3336], ["O", 0.8967, 0.6757, 0.4441], ["B", 0.6422, 0.8593, 0.3976], ["O", 0.2655, 0.3893, 0.7122], ["N", 0.0251, 0.9981, 0.4413], ["B", 0.9143, 0.0363, 0.8151], ["O", 0.0508, 0.628, 0.8139], ["B", 0.3419, 0.7725, 0.4756], ["La", 0.6298, 0.9183, 0.2943], ["O", 0.2764, 0.046, 0.8072], ["O", 0.6796, 0.1137, 0.8019], ["B", 0.0722, 0.532, 0.3109], ["O", 0.5162, 0.0795, 0.5699], ["N", 0.595, 0.6713, 0.7173], ["La", 0.4023, 0.5471, 0.7776], ["O", 0.3475, 0.6585, 0.4883], ["O", 0.584, 0.3647, 0.5805], ["O", 0.5599, 0.5103, 0.8307], ["O", 0.5326, 0.2085, 0.6794], ["N", 0.2227, 0.0782, 0.6961], ["La", 0.6827, 0.9257, 0.7513], ["B", 0.9575, 0.7197, 0.3984], ["O", 0.649, 0.4204, 0.3944], ["La", 0.9487, 0.7675, 0.818], ["La", 0.3057, 0.0733, 0.2848], ["O", 0.7743, 0.777, 0.7761], ["O", 0.8402, 0.2413, 0.3971], ["O", 0.9025, 0.5469, 0.5451], ["O", 0.453, 0.9237, 0.7381], ["O", 0.6968, 0.5139, 0.2823], ["N", 0.7575, 0.9219, 0.6592], ["B", 0.4013, 0.8227, 0.7732], ["O", 0.9286, 0.0914, 0.7681], ["N", 0.2504, 0.1705, 0.5655], ["O", 0.8394, 0.7991, 0.8933], ["B", 0.4846, 0.605, 0.243], ["O", 0.5826, 0.1989, 0.4904], ["N", 0.1526, 0.6621, 0.2847], ["La", 0.4907, 0.0209, 0.4247], ["B", 0.1681, 0.6316, 0.8011], ["N", 0.3712, 0.869, 0.6156], ["O", 0.0071, 0.0065, 0.8329], ["La", 0.3912, 0.2827, 0.3992], ["B", 0.1621, 0.0331, 0.4551], ["O", 0.785, 0.531, 0.8441], ["B", 0.8801, 0.2577, 0.6847], ["O", 0.8576, 0.2359, 0.8609], ["O", 0.1349, 0.4725, 0.3349], ["La", 0.8438, 0.8264, 0.4923], ["B", 0.7191, 0.6869, 0.7375], ["N", 0.2168, 0.1662, 0.3391], ["O", 0.7242, 0.8181, 0.4199], ["La", 0.8941, 0.3939, 0.8015], ["B", 0.6057, 0.1377, 0.5297], ["La", 0.2302, 0.7714, 0.6822], ["B", 0.1999, 0.84, 0.427], ["B", 0.0796, 0.1482, 0.4495], ["O", 0.9444, 0.3506, 0.7193], ["O", 0.484, 0.5306, 0.4414], ["La", 0.2618, 0.9499, 0.5508], ["O", 0.7187, 0.1221, 0.5275], ["N", 0.2179, 0.1781, 0.4707], ["O", 0.4078, 0.886, 0.5044], ["B", 0.5643, 0.4324, 0.2647], ["La", 0.0614, 0.2204, 0.5722], ["N", 0.425, 0.3677, 0.5138], ["B", 0.7454, 0.4752, 0.7149], ["B", 0.8048, 0.1138, 0.3743], ["B", 0.4578, 0.3584, 0.8243], ["O", 0.4185, 0.3238, 0.7731], ["O", 0.8366, 0.0065, 0.5474], ["La", 0.3844, 0.2855, 0.6413], ["B", 0.4981, 0.9572, 0.5939], ["B", 0.5614, 0.636, 0.6657], ["O", 0.5207, 0.7611, 0.3764], ["O", 0.3306, 0.3197, 0.8512], ["O", 0.2162, 0.1835, 0.2338], ["N", 0.6169, 0.9396, 0.5893], ["La", 0.7735, 0.4401, 0.4676], ["B", 0.8486, 0.0525, 0.6548], ["O", 0.257, 0.5798, 0.6747], ["O", 0.7411, 0.4152, 0.668], ["N", 0.4705, 0.7142, 0.2441], ["N", 0.9339, 0.1842, 0.6546], ["La", 0.2998, 0.6233, 0.5753], ["O", 0.707, 0.3916, 0.7543], ["O", 0.5573, 0.321, 0.8437], ["B", 0.2478, 0.4543, 0.6716], ["O", 0.4762, 0.7785, 0.7971], ["N", 0.2799, 0.7754, 0.428], ["B", 0.941, 0.7118, 0.6982], ["La", 0.6993, 0.3181, 0.3245], ["O", 0.9858, 0.6731, 0.6578], ["O", 0.8836, 0.7045, 0.356], ["La", 0.6388, 0.6216, 0.3593], ["B", 0.6516, 0.4638, 0.8409], ["B", 0.5507, 0.4179, 0.5419], ["La", 0.5002, 0.1557, 0.768], ["N", 0.981, 0.4197, 0.4557], ["B", 0.5132, 0.4952, 0.4852], ["N", 0.1064, 0.4263, 0.5409], ["N", 0.6404, 0.5483, 0.5155], ["B", 0.012, 0.6761, 0.5484], ["O", 0.4758, 0.1442, 0.3617], ["O", 0.7929, 0.0064, 0.8406], ["La", 0.1736, 0.1759, 0.7712], ["La", 0.9777, 0.9717, 0.3456], ["O", 0.3867, 0.4585, 0.3527], ["O", 0.984, 0.7825, 0.5517], ["O", 0.2611, 0.7546, 0.7767], ["B", 0.2701, 0.7716, 0.2912], ["O", 0.7379, 0.2041, 0.6757], ["La", 0.2284, 0.3432, 0.2923], ["N", 0.6792, 0.9982, 0.3898], ["B", 0.956, 0.2957, 0.4297], ["O", 0.5107, 0.2972, 0.2717], ["B", 0.0466, 0.429, 0.4993], ["O", 0.5494, 0.5255, 0.6432], ["O", 0.1424, 0.705, 0.5536], ["N", 0.7984, 0.6235, 0.716], ["B", 0.7726, 0.1219, 0.8372], ["O", 0.0748, 0.8973, 0.2834], ["O", 0.9349, 0.4803, 0.308], ["O", 0.7528, 0.8181, 0.3065], ["O", 0.0948, 0.7919, 0.3917], ["O", 0.1876, 0.5259, 0.8038], ["O", 0.3768, 0.8855, 0.2964], ["La", 0.2982, 0.5675, 0.4045], ["O", 0.5445, 0.7254, 0.6322], ["N", 0.485, 0.4917, 0.2489], ["La", 0.9414, 0.6834, 0.2702], ["N", 0.0322, 0.8348, 0.7247], ["N", 0.2365, 0.9642, 0.4544], ["B", 0.6668, 0.2707, 0.6732], ["O", 0.2446, 0.4019, 0.624], ["La", 0.7712, 0.5822, 0.6049], ["B", 0.7275, 0.0224, 0.5551], ["B", 0.2974, 0.2382, 0.5183], ["B", 0.1258, 0.956, 0.7067], ["H", 0.7863, 0.1904, 0.2454], ["H", 0.6333, 0.147, 0.2294], ["H", 0.4163, 0.728, 0.2169], ["H", 0.2418, 0.2064, 0.199], ["H", 0.8108, 0.767, 0.9274], ["H", 0.3388, 0.3381, 0.887], ["H", 0.2756, 0.0596, 0.843], ["H", 0.8514, 0.8893, 0.8917]]}, "structure_after_r2scan": {"lattice_angstrom": [[11.424, 0.0, 0.0], [-5.712, 9.894, 0.0], [0.0, 0.0, 26.521]], "sites_fractional": [["W", 0.1938, 0.6466, 0.0704], ["Se", 0.8605, 0.3135, 0.007], ["Se", 0.8605, 0.3134, 0.1331], ["W", 0.3601, 0.9806, 0.0697], ["Se", 0.0273, 0.6472, 0.0076], ["Se", 0.0265, 0.6464, 0.1336], ["W", 0.1927, 0.1463, 0.0694], ["Se", 0.8631, 0.8154, 0.0081], ["Se", 0.8596, 0.8127, 0.1333], ["W", 0.3606, 0.4809, 0.0686], ["Se", 0.0259, 0.1469, 0.0067], ["Se", 0.0277, 0.1473, 0.1332], ["W", 0.5277, 0.814, 0.0693], ["Se", 0.1924, 0.4806, 0.0066], ["Se", 0.1959, 0.4803, 0.1331], ["W", 0.5283, 0.3141, 0.0689], ["Se", 0.1931, 0.9796, 0.0068], ["Se", 0.1949, 0.9822, 0.1334], ["W", 0.6948, 0.6461, 0.0691], ["Se", 0.36, 0.3129, 0.006], ["Se", 0.3614, 0.3145, 0.1308], ["W", 0.8604, 0.9812, 0.0703], ["Se", 0.5286, 0.6479, 0.0057], ["Se", 0.5289, 0.6465, 0.1305], ["W", 0.6937, 0.1466, 0.07], ["Se", 0.3595, 0.8132, 0.0069], ["Se", 0.3615, 0.8144, 0.1327], ["W", 0.8599, 0.4799, 0.07], ["Se", 0.5274, 0.1462, 0.0065], ["Se", 0.5267, 0.1477, 0.1326], ["W", 0.0285, 0.8143, 0.0707], ["Se", 0.6952, 0.4802, 0.0059], ["Se", 0.6929, 0.4798, 0.1328], ["W", 0.0274, 0.3138, 0.07], ["Se", 0.6948, 0.9812, 0.0067], ["Se", 0.6924, 0.9791, 0.1332], ["B", 0.6336, 0.8667, 0.6281], ["N", 0.696, 0.1394, 0.2595], ["N", 0.0703, 0.2788, 0.4254], ["O", 0.9073, 0.1277, 0.3296], ["O", 0.8843, 0.6719, 0.4437], ["B", 0.6456, 0.8664, 0.3904], ["O", 0.2641, 0.3949, 0.7138], ["N", 0.0132, 0.0211, 0.4438], ["B", 0.9152, 0.0473, 0.8193], ["O", 0.0507, 0.6369, 0.815], ["B", 0.3238, 0.7728, 0.4743], ["La", 0.6076, 0.898, 0.2864], ["O", 0.2776, 0.055, 0.8089], ["O", 0.6792, 0.1214, 0.8054], ["B", 0.0532, 0.5347, 0.307], ["O", 0.5091, 0.0801, 0.5672], ["N", 0.5955, 0.681, 0.7191], ["La", 0.4014, 0.5547, 0.7779], ["O", 0.3301, 0.6594, 0.4881], ["O", 0.5861, 0.377, 0.5791], ["O", 0.5601, 0.5209, 0.8332], ["O", 0.5331, 0.2213, 0.6812], ["N", 0.2275, 0.0887, 0.699], ["La", 0.6835, 0.9361, 0.7529], ["B", 0.9406, 0.7118, 0.3971], ["O", 0.6353, 0.4133, 0.394], ["La", 0.9493, 0.7791, 0.8203], ["La", 0.2833, 0.0661, 0.2833], ["O", 0.775, 0.7887, 0.7779], ["O", 0.8474, 0.2454, 0.3906], ["O", 0.8934, 0.548, 0.545], ["O", 0.4552, 0.9344, 0.7403], ["O", 0.671, 0.4971, 0.2833], ["N", 0.7512, 0.9302, 0.6602], ["B", 0.4016, 0.8308, 0.7744], ["O", 0.9293, 0.1087, 0.7736], ["N", 0.2473, 0.1734, 0.5657], ["O", 0.8172, 0.8062, 0.8927], ["B", 0.4528, 0.5753, 0.2389], ["O", 0.5698, 0.1901, 0.4851], ["N", 0.1283, 0.6595, 0.2772], ["La", 0.4856, 0.004, 0.4179], ["B", 0.1682, 0.6402, 0.8021], ["N", 0.3653, 0.8722, 0.6149], ["O", 0.0078, 0.0145, 0.8349], ["La", 0.3799, 0.2709, 0.3993], ["B", 0.1469, 0.0426, 0.4572], ["O", 0.7851, 0.5425, 0.8475], ["B", 0.8802, 0.2682, 0.6887], ["O", 0.8532, 0.2443, 0.8655], ["O", 0.1196, 0.4867, 0.3355], ["La", 0.8326, 0.828, 0.4898], ["B", 0.7196, 0.697, 0.7395], ["N", 0.1971, 0.1418, 0.3433], ["O", 0.7227, 0.8183, 0.4132], ["La", 0.8939, 0.4013, 0.8043], ["B", 0.5922, 0.1287, 0.5246], ["La", 0.2294, 0.7771, 0.682], ["B", 0.1811, 0.8447, 0.4267], ["B", 0.0869, 0.1748, 0.4452], ["O", 0.9473, 0.3637, 0.7224], ["O", 0.4733, 0.531, 0.4408], ["La", 0.2547, 0.953, 0.5478], ["O", 0.7027, 0.1084, 0.5214], ["N", 0.2154, 0.191, 0.4717], ["O", 0.401, 0.8904, 0.5003], ["B", 0.5444, 0.4119, 0.2608], ["La", 0.0548, 0.2167, 0.5742], ["N", 0.4165, 0.3826, 0.5181], ["B", 0.7476, 0.4866, 0.7167], ["B", 0.8202, 0.1231, 0.3659], ["B", 0.4574, 0.3682, 0.8271], ["O", 0.4175, 0.3346, 0.776], ["O", 0.8299, 0.0061, 0.5473], ["La", 0.3846, 0.2925, 0.6393], ["B", 0.4919, 0.9597, 0.5925], ["B", 0.5596, 0.6442, 0.6674], ["O", 0.5135, 0.7739, 0.3752], ["O", 0.3308, 0.3284, 0.8543], ["O", 0.2063, 0.199, 0.2363], ["N", 0.6107, 0.9421, 0.5889], ["La", 0.7582, 0.4368, 0.4685], ["B", 0.8408, 0.0617, 0.656], ["O", 0.2539, 0.5838, 0.6762], ["O", 0.7431, 0.4259, 0.6699], ["N", 0.443, 0.6881, 0.2369], ["N", 0.9295, 0.1929, 0.6578], ["La", 0.2857, 0.6192, 0.574], ["O", 0.7086, 0.4031, 0.7565], ["O", 0.558, 0.3314, 0.8459], ["B", 0.2445, 0.4585, 0.6728], ["O", 0.4764, 0.7866, 0.7986], ["N", 0.2546, 0.7725, 0.4284], ["B", 0.9415, 0.7242, 0.7002], ["La", 0.6829, 0.3085, 0.3234], ["O", 0.9861, 0.6876, 0.6589], ["O", 0.863, 0.687, 0.3549], ["La", 0.6138, 0.6079, 0.358], ["B", 0.6518, 0.4739, 0.843], ["B", 0.5467, 0.4336, 0.5434], ["La", 0.4988, 0.1652, 0.7689], ["N", 0.9662, 0.4146, 0.455], ["B", 0.5041, 0.5043, 0.486], ["N", 0.0925, 0.4176, 0.5403], ["N", 0.6332, 0.5626, 0.5159], ["B", 0.0031, 0.6776, 0.547], ["O", 0.4644, 0.1334, 0.3599], ["O", 0.7937, 0.0152, 0.8454], ["La", 0.1727, 0.1852, 0.7719], ["La", 0.9579, 0.9502, 0.3489], ["O", 0.3588, 0.4414, 0.3528], ["O", 0.9732, 0.783, 0.5497], ["O", 0.2611, 0.7625, 0.7773], ["B", 0.247, 0.7672, 0.2851], ["O", 0.7364, 0.2136, 0.6823], ["La", 0.1609, 0.3032, 0.3068], ["N", 0.6927, 0.0052, 0.3776], ["B", 0.9622, 0.3091, 0.4226], ["O", 0.5002, 0.2766, 0.2632], ["B", 0.0313, 0.4219, 0.4989], ["O", 0.5492, 0.5336, 0.6452], ["O", 0.1338, 0.7067, 0.5526], ["N", 0.8, 0.6347, 0.7184], ["B", 0.7708, 0.1302, 0.8412], ["O", 0.05, 0.891, 0.2803], ["O", 0.9151, 0.4747, 0.3031], ["O", 0.7321, 0.8027, 0.302], ["O", 0.0766, 0.8011, 0.3902], ["O", 0.1888, 0.5353, 0.8063], ["O", 0.3588, 0.8776, 0.2889], ["La", 0.2729, 0.5526, 0.4073], ["O", 0.5389, 0.7313, 0.6344], ["N", 0.4688, 0.4706, 0.2417], ["La", 0.9124, 0.6757, 0.2681], ["N", 0.0337, 0.8452, 0.7277], ["N", 0.2164, 0.9675, 0.455], ["B", 0.6681, 0.2821, 0.6764], ["O", 0.2379, 0.404, 0.6254], ["La", 0.7712, 0.5922, 0.6057], ["B", 0.718, 0.0193, 0.553], ["B", 0.2942, 0.2486, 0.5195], ["B", 0.1296, 0.9662, 0.7095], ["H", 0.7974, 0.1897, 0.2525], ["H", 0.6524, 0.1579, 0.2293], ["H", 0.3517, 0.6801, 0.2297], ["H", 0.2848, 0.2658, 0.2183], ["H", 0.7427, 0.7325, 0.9097], ["H", 0.3383, 0.3423, 0.8902], ["H", 0.2782, 0.0692, 0.8448], ["H", 0.7946, 0.8765, 0.8857]]}, "definitions": "The barrier for holes is the channel's valence edge less the insulator's, and that for electrons is the insulator's conduction edge less the channel's. By our own rule, the glass's valence edge passes over one filled level for every 20 anions, which in oxides usually puts it 0.2 to 0.7 eV under the highest, and with nitrogen can put it further. Its conduction edge passes over up to as many empty levels that are spread over fewer than ten atoms.", "run_times": ["r²SCAN and HSE06 on the channel in our DFT code, 2 runs (3 to 12 atoms): 24 to 45 s each on 16 vCPUs (AMD EPYC, Intel Xeon).", "melt, quench and vibrations of the glass with PET-MAD, 6 runs (115 atoms): 1,435 to 3,580 s each on 4 vCPUs (AMD EPYC, Intel Xeon).", "r²SCAN relaxation of the glass in our DFT code, 6 runs (115 atoms): 233 to 1,239 s each on 16 vCPUs (AMD EPYC, Intel Xeon).", "levels of the glass in our DFT code, once with HSE06 and twice with dielectric-dependent PBE0, 6 runs (115 atoms): 185 to 329 s each on 16 vCPUs (AMD EPYC).", "melt and quench of the film with PET-MAD, 16 runs (150 atoms): 1,401 to 4,315 s each on 4 vCPUs (AMD EPYC, Intel Xeon).", "relaxation of the sheet on the film with PET-MAD and D3, 16 runs (186 atoms): 376 to 852 s each on 4 vCPUs (AMD EPYC, Intel Xeon).", "r²SCAN+rVV10 relaxation of the stack in our DFT code, 16 runs (186 atoms): 89 to 483 s each on 16 vCPUs (AMD EPYC, Intel Xeon)."]}